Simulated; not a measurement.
{"formula": "Ti4ZnInC2", "space_group": "P-6m2", "property": "Bader charges", "method": {"name": "r²SCAN, with Bader's analysis of the density", "program": "our DFT code", "known_error": "In our tests on over 100 crystals, our DFT code's and VASP's mean charges of an element differed by 0.01 e in the median, and by about 0.3 e at most, in perchlorates, where our DFT code's match a calculation with all the electrons."}, "notes": ["A Bader charge is not an oxidation state: in a salt it's usually smaller, and in an alloy it also counts how the atoms share the space.", "Our own script averages the atoms' charges, and gives any maximum of the density on a bond between two like atoms of a non-metal or metalloid to those atoms.", "Electrons between the atoms, as in an electride, count as an atom's unless the density has a maximum there."], "structure": {"cell": {"a": 3.09, "c": 13.902}, "sites": [["Ti", "2g", 0, 0, 0.3247], ["Ti", "2h", "1/3", "2/3", 0.1617], ["Zn", "1a", 0, 0, 0], ["In", "1d", "1/3", "2/3", 0.5], ["C", "2i", "2/3", "1/3", 0.2441]], "relaxed_in": "r²SCAN", "starting_structure": "a calculated one from the Open Quantum Materials Database"}, "values": {"mean_charges_e": {"Ti": 1.48, "Zn": -0.89, "In": -0.83, "C": -2.11}, "mean_basin_volumes_Å3": {"Ti": 10.2, "Zn": 22.1, "In": 25.3, "C": 13.4}}, "ground_state": {"method": "r²SCAN", "program": "our DFT code", "energy_above_hull_meV_per_atom": 39, "magnetic_order": "none"}, "run_times": {"this_property": ["Our DFT code, r²SCAN single point with Bader charges (8 atoms, 1,024 k-points): 28 s on 4 vCPUs (AMD EPYC)."]}}